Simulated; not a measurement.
{"formula": "CsRb2K3F6", "space_group": "C2/m", "property": "electric field gradients and quadrupole couplings", "method": {"name": "r²SCAN", "program": "dft", "known_error": "In our tests on 74 crystals, 83 quadrupole couplings of various elements lay typically 10% from the measured ones, and within 25% four times in five, though small ones can be far off."}, "notes": ["The gradients are for atoms at rest. Vzz is the tensor's principal value of largest size. A coupling is the size of eQVzz/h, for the isotope's tabulated quadrupole moment Q (Stone, IAEA, INDC(NDS)-0833, 2021). A site's number counts its element's sites in the structure's order.", "The remaining notes are on the crystal's structure and ground state.", "The gap of a halide in r²SCAN is typically 25 to 35% too narrow, by our tests."], "caution": "Some of these results are doubtful; see the notes after them.", "values": {"sites": {"Cs": {"Vzz_1e21_V_per_m2": -5.67, "asymmetry": 0.48, "isotope": "133Cs", "quadrupole_coupling_size_MHz": 0.47, "highest_NQR_line_MHz": 0.098}, "Rb": {"Vzz_1e21_V_per_m2": -2.91, "asymmetry": 0.29, "isotope": "87Rb", "quadrupole_coupling_size_MHz": 9.4, "highest_NQR_line_MHz": 4.76}, "K1": {"Vzz_1e21_V_per_m2": -1.49, "asymmetry": 0.77, "Vzz_axis": "along b", "isotope": "39K", "quadrupole_coupling_size_MHz": 2.17, "highest_NQR_line_MHz": 1.19}, "K2": {"Vzz_1e21_V_per_m2": 1.08, "asymmetry": 0.83, "Vzz_axis": "at 62° to its shortest bond (to F)", "isotope": "39K", "quadrupole_coupling_size_MHz": 1.58, "highest_NQR_line_MHz": 0.874}, "F1": {"Vzz_1e21_V_per_m2": 0.072, "asymmetry": 0.76}, "F2": {"Vzz_1e21_V_per_m2": -0.68, "asymmetry": 0.04}, "F3": {"Vzz_1e21_V_per_m2": 0.71, "asymmetry": 0.27}}}, "structure": {"cell": {"a": 17.108, "b": 3.914, "c": 7.859, "beta": 103.58}, "sites": [["Cs", "2a", 0, 0, 0], ["Rb", "4i", 0.3327, 0, 0.6641], ["K", "2c", 0, 0, 0.5], ["K", "4i", 0.3328, 0, 0.169], ["F", "4i", 0.1646, 0, 0.5905], ["F", "4i", 0.1745, 0, 0.0788], ["F", "4i", 0.4965, 0, 0.2717]], "relaxed_in": "r²SCAN", "starting_structure": "a calculated one from the Alexandria database"}, "ground_state": {"method": "r²SCAN", "program": "dft", "energy_above_hull_meV_per_atom": 15, "magnetic_order": "none"}, "notes_on_the_results": {"notes": ["Where the asymmetry is near 1, Vzz's sign and axis say little."]}, "run_times": {"this_property": ["r²SCAN single point with electric field gradients (12 atoms, 160 k-points): 23 s on 4 vCPUs (Intel Xeon)."]}}